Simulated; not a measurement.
{"formula": "Li6BiSb", "space_group": "R-3m", "property": "Bader charges", "method": {"name": "r²SCAN, with Bader's analysis of the density", "program": "our DFT code", "known_error": "In our tests on over 100 crystals, our DFT code's and VASP's mean charges of an element differed by 0.01 e in the median, and by about 0.3 e at most, in perchlorates, where our DFT code's match a calculation with all the electrons."}, "notes": ["A Bader charge is not an oxidation state: in a salt it's usually smaller, and in an alloy it also counts how the atoms share the space.", "Our own script averages the atoms' charges, and gives any maximum of the density on a bond between two like atoms of a non-metal or metalloid to those atoms.", "The values leave out spin–orbit coupling.", "The remaining notes are on the crystal's structure and ground state.", "Without spin–orbit coupling, the gap in r²SCAN of a compound of Pb, Bi or Po can be far wider than the real one, as it is in PbTe and Bi₂Te₃.", "With spin–orbit coupling a gap in r²SCAN is usually too narrow, so it needn't be nearer the real one than the gap without."], "values": {"mean_charges_e": {"Li": 0.86, "Bi": -2.56, "Sb": -2.61}, "mean_basin_volumes_Å3": {"Li": 4.0, "Bi": 61.1, "Sb": 60.0}}, "structure": {"cell": {"a": 4.682, "c": 22.943}, "sites": [["Li", "6c", 0, 0, 0.1263], ["Li", "6c", 0, 0, 0.2501], ["Li", "6c", 0, 0, 0.3763], ["Bi", "3a", 0, 0, 0], ["Sb", "3b", 0, 0, 0.5]], "relaxed_in": "r²SCAN", "starting_structure": "a calculated one from the Alexandria database"}, "ground_state": {"method": "r²SCAN", "program": "our DFT code", "energy_above_hull_meV_per_atom": 10, "magnetic_order": "none"}, "run_times": {"this_property": ["Our DFT code, r²SCAN single point with Bader charges (8 atoms, 256 k-points): 11 s on 4 vCPUs (Intel Xeon)."]}}